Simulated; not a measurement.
{"formula": "La2TaO4Cl3", "space_group": "Pmmn", "property": "Bader charges", "method": {"name": "r²SCAN, with Bader's analysis of the density", "program": "our DFT code", "known_error": "In our tests on over 100 crystals, our DFT code's and VASP's mean charges of an element differed by 0.01 e in the median, and by about 0.3 e at most, in perchlorates, where our DFT code's match a calculation with all the electrons."}, "notes": ["Sites are numbered by element in the order of the structure's list, and are given only where an element's atoms differ by 0.05 e or more.", "A Bader charge is not an oxidation state: in a salt it's usually smaller, and in an alloy it also counts how the atoms share the space.", "Our own script averages the atoms' charges, and gives any maximum of the density on a bond between two like atoms of a non-metal or metalloid to those atoms.", "The values leave out spin–orbit coupling.", "The remaining notes are on the crystal's structure and ground state.", "In a wide-gap oxide of Ti, V, Nb, Ta, Mo or W, the gap in r²SCAN is typically 0 to 15% below the measured edge of absorption, by our tests."], "structure": {"origin_choice": 2, "cell": {"a": 3.964, "b": 15.638, "c": 18.081}, "sites": [["La", "2a", 0.25, 0.25, 0.1324], ["La", "2a", 0.25, 0.25, 0.6556], ["La", "4e", 0.25, 0.0754, 0.386], ["La", "4e", 0.25, 0.5993, 0.1011], ["Ta", "2b", 0.25, 0.75, 0.5158], ["Ta", "4e", 0.25, 0.5581, 0.7968], ["O", "2a", 0.25, 0.25, 0.4911], ["O", "2b", 0.25, 0.75, 0.4097], ["O", "4e", 0.25, 0.0445, 0.8572], ["O", "4e", 0.25, 0.0507, 0.1981], ["O", "4e", 0.25, 0.5586, 0.6942], ["O", "4e", 0.25, 0.6477, 0.5687], ["O", "4e", 0.25, 0.6653, 0.8405], ["Cl", "2a", 0.25, 0.25, 0.3004], ["Cl", "2a", 0.25, 0.25, 0.8517], ["Cl", "2b", 0.25, 0.75, 0.9996], ["Cl", "4e", 0.25, 0.0636, 0.5618], ["Cl", "4e", 0.25, 0.0826, 0.0267], ["Cl", "4e", 0.25, 0.6324, 0.2734]], "relaxed_in": "r²SCAN", "starting_structure": "a calculated one from the Materials Project"}, "values": {"mean_charges_e": {"La": 2.22, "Ta": 2.96, "O": -1.28, "Cl": -0.76}, "charges_of_unlike_sites_e": {"La1": 2.24, "La2": 2.2, "La3": 2.25, "La4": 2.18, "O1": -1.31, "O2": -1.28, "O3": -1.29, "O4": -1.31, "O5": -1.26, "O6": -1.26, "O7": -1.25}, "mean_basin_volumes_Å3": {"La": 19.3, "Ta": 10.2, "O": 13.9, "Cl": 27.4}}, "ground_state": {"method": "r²SCAN", "program": "our DFT code", "energy_above_hull_meV_per_atom": 7, "magnetic_order": "none"}, "run_times": {"this_property": ["Our DFT code, r²SCAN single point with Bader charges (60 atoms, 32 k-points): 51 s on 16 vCPUs (AMD EPYC)."]}}